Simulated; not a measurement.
{"formula": "CsPuF5", "space_group": "C2/c", "property": "magnetic ground state among collinear orders", "method": {"name": "r²SCAN", "program": "dft", "known_error": "On compounds of Ce, Yb and the actinides in our tests, it told rightly whether a magnet has a net moment or is an antiferromagnet in 29 of 41, and gave moments to 30 of 43 that have no magnetic order."}, "notes": ["The moments are spins alone, and a site's is that within a sphere whose radius is about 0.4 of its atom's shortest bond.", "The values with spin–orbit coupling rest on a further run, with no atom moved and the spins started along c. All the others leave it out. A small change in an actinide's spin doesn't show that the coupling matters little.", "A partly filled 5f shell has several states in r²SCAN, and a calculation can end in one that is up to 0.1 eV per atom above the lowest, with another gap and another ranking of the magnetic orders.", "The moments on plutonium are the spins alone, without the orbital moment, which opposes the spin and is usually as large or larger. The real moments on plutonium, and their order, may be quite different, or they may vanish.", "r²SCAN puts the filled 5f levels of plutonium too high and the empty ones too low, so the real gap may be much wider than r²SCAN's, as it was by 1.5 to 2 eV in our tests of three dioxides.", "With spin–orbit coupling a gap in r²SCAN is usually too narrow, so it needn't be nearer the real one than the gap without."], "caution": "Some of these results are doubtful; see the notes after them.", "structure": {"cell": {"a": 10.743, "b": 8.261, "c": 9.003, "beta": 110.76}, "sites": [["Cs", "4e", 0, 0.4751, 0.25], ["Pu", "4a", 0, 0, 0], ["F", "4e", 0, 0.0465, 0.25], ["F", "8f", -0.0002, 0.2567, 0.9776], ["F", "8f", 0.2086, -0.0074, 0.5989]], "relaxed_in": "r²SCAN", "starting_structure": "a calculated one from the Alexandria database"}, "values": {"magnetic_order": "ferromagnetic", "kind_of_order_is_decided_in_this_method": false, "net_moment_μB_per_formula_unit": 4.0, "magnetisation_T": 0.25, "site_moments_μB": {"Pu": 3.45}, "with_spin_orbit": {"sizes_of_spin_moments_μB": {"Pu": 3.3}, "net_spin_moment_μB_per_formula_unit": 3.85}, "without_it_on_the_same_k_points": {"sizes_of_spin_moments_μB": {"Pu": 3.45}, "net_spin_moment_μB_per_formula_unit": 4.0}, "list_of_orders": [{"order": "spins opposed in none of the Pu–Pu pairs at 4.50 Å and half at 6.78 Å", "energy_meV_per_magnetic_atom": -0.1}, {"order": "spins opposed in none of the Pu–Pu pairs at 4.50 Å and all at 6.78 Å", "energy_meV_per_magnetic_atom": 0.0}, {"order": "parallel spins", "energy_meV_per_magnetic_atom": 0}, {"order": "spins opposed in half of the Pu–Pu pairs at 4.50 Å and all at 6.78 Å", "energy_meV_per_magnetic_atom": 0.3}, {"order": "spins opposed in all of the Pu–Pu pairs at 4.50 Å and all at 6.78 Å", "energy_meV_per_magnetic_atom": 0.8}]}, "ground_state": {"method": "r²SCAN", "program": "dft", "energy_above_hull_meV_per_atom": 75}, "notes_on_the_results": {"notes": ["By their coarse meshes of k-points, the list's energies can be several meV off.", "The lowest orders that were compared lie within 1 meV per magnetic atom of each other, so in this method the crystal would order only below about 10 K, if at all, unless other pairs of spins couple more strongly.", "The magnetic order is undecided, since the lowest states are too close to rank with confidence. One of them has opposed spins and no net moment, and the values are for another. The pairs that F bridges at over 140° are Pu–F–Pu at 4.50 Å (161°).", "This is the lowest state found from seven collinear starts. The list's distances and energies, per Pu, are from rougher runs with fewer k-points, on the structure relaxed from parallel spins. With the full k-points, and relaxed only where that promised a gain, the best other state (spins opposed in none of the pairs at 4.50 Å and all at 6.78 Å) lies within 0.1 meV per Pu of it. In the rougher runs, an opposed order at +0.8 meV per Pu has a gap in r²SCAN that is 0.15 eV wider than parallel spins'. The list leaves out further states, from +0.4 up."]}}